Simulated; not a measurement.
{"guest": "Si", "face": "CoAl(110)", "about": "Si in place of Co, from the face inwards. That bears on whether it gathers at the face of a growing film of CoAl, or is buried in it. The face was cut from the crystal with a = 2.84 Å, with Al and Co outermost. It's the face that NiAl and RhAl have lowest in rev-vdW-DF2, and its surface energy is 5% above that of CoAl's own lowest, (210), at the middle of the film's range of chemical potentials. In r²SCAN+rVV10 a thinner clean slab has a lower magnetic state, which isn't used.", "method": "Plane-wave PAW DFT in VASP 6.6.1, with its usual datasets at 450 eV. rev-vdW-DF2 made the structures, from the proposals of the learned potential PET-MAD. RPBE, BEEF-vdW and r²SCAN+rVV10 are single points on those, with all lengths scaled to each one's own lattice. The face is an ideal one, in a small cell with no other defect, and energies are electronic unless they say otherwise. The slab is Al36Co36, 10.1 Å thick with its lowest 24 atoms held, in a cell of 0.68 nm² by 23.5 Å. Its k-mesh is 3×3 for structures and 4×4 shifted for energies, which are extrapolated from a Gaussian smearing of 0.2 eV, and have a dipole correction. The slab's runs have no spin, and each state was tested for a magnet from one start in rev-vdW-DF2. Against rev-vdW-DF2's, lengths are +1.3% in RPBE, +0.7% in BEEF-vdW, -0.7% in r²SCAN+rVV10. The guest is counted from solid Si, and the atom that it replaces from ferromagnetic solid Co, which needn't be in equilibrium with this compound.", "search": "One Co atom was replaced in each of 3 of its planes. At each site, PET-MAD relaxed 32 starts up to 1.5 Å off the site, and DFT the lowest one or two that stayed within 2.4 Å of it and left the other atoms on theirs. Any structure in which whole planes of the film had slid was set aside, even if lower, since these values are for the unfaulted film. The guest may be lower between the atoms, on top of the face, or where a neighbour has filled the site, none of which is sought here, and nor is any barrier.", "known_errors": ["Our check against measurements, mostly quoted ones, had only lone atoms in pure metals, with no halogen and only two on a lattice site. It added the interstitials' zero-point energies. For the deepest H's energy against the enthalpy of solution in the bulk, in 14 cases (H), rev-vdW-DF2 was off by a mean 0.11 eV (24% of their mean size), and by 21% in the changes between them, which met our mark. The first figure is 42% in RPBE, 52% in BEEF-vdW and 23% in r²SCAN+rVV10. For the face's state against the deepest, beside the enthalpy of segregation, in 15 cases (C, S, Si and H), rev-vdW-DF2 was off by a mean 0.29 eV (23% of their mean size), and by 56% in the changes between them, which missed our mark. The first figure is 25% in RPBE, 25% in BEEF-vdW and 30% in r²SCAN+rVV10. Those on a lattice site were off by 0.70 eV (50%) and 0.75 eV (79%), against measurements that we had marked beforehand as weak.", "In random samples, the differences between a case's states and tops moved by a mean 0.01 eV (1% of their mean size) and at most 0.10 eV, in 174 cases, with two more k-points each way in rev-vdW-DF2. Lone atoms' formation energies then moved by a mean 0.01 eV (1% of their mean size) and at most 0.14 eV, in 171 cases. The Bader charges' grid wasn't tested.", "Our DFT code, a second code with its own datasets, differed on the energies between states and tops by a mean 0.02 eV (1% of their mean size) and at most 0.14 eV, in 122 cases, and in r²SCAN+rVV10 by a mean 0.02 eV (1% of their mean size) and at most 0.15 eV, in 122 cases. It didn't repeat the formation energies.", "On lattice sites, a larger slab moved those differences in rev-vdW-DF2 by a mean 0.11 eV (13% of their mean size) and at most 0.53 eV, in 18 cases, and the formation energies by a mean 0.09 eV (5% of their mean size) and at most 0.59 eV, in 20 cases.", "Between the atoms, a larger slab moved those differences in rev-vdW-DF2 by a mean 0.08 eV (4% of their mean size) and at most 0.37 eV, in 9 cases, and the formation energies by a mean 0.05 eV (4% of their mean size) and at most 0.20 eV, in 9 cases.", "With three times the starts, on the same potential, 1 of 119 states and 1 of 15 tops were new or over 0.05 eV lower."], "sites": [{"site_under_the_outermost_atoms_Å": 0.2, "the_guest_lies": "in the site", "formation_energy_eV": {"rev-vdW-DF2": 0.2, "RPBE": 0.23, "BEEF-vdW": 0.29, "r²SCAN+rVV10": 0.03, "range": "0.26 eV, 139% of their mean size", "signs": "too near zero to tell"}, "energy_over_that_at_4.1_Å_eV": {"rev-vdW-DF2": -2.0, "RPBE": -1.84, "BEEF-vdW": -1.86, "r²SCAN+rVV10": -2.19, "range": "0.35 eV, 18% of their mean size", "signs": "agree"}, "in_rev-vdW-DF2": {"move_off_the_site_Å": 0.21, "height_over_the_clean_face's_outermost_atoms_Å": 0.01, "nearest_neighbours_Å": {"Co": [2.51, 2.51, 2.88, 2.88], "Al": [2.59, 2.59, 2.62, 2.62, 2.66, 2.66]}, "bader_charge_e": -1.03, "largest_move_of_a_film_atom_Å": 0.34, "it_and_its_neighbours_Å": "Si 0.00 0.00 0.01; Co 0.85 -2.35 -0.17; Co -0.85 2.35 -0.17; Al -1.53 -2.09 0.06; Al 1.53 2.09 0.06; Al -2.54 0.63 0.05; Al 2.54 -0.63 0.05; Al 0.48 -1.35 -2.22; Al -0.48 1.35 -2.22; Co 1.86 0.66 -2.09; Co -1.86 -0.66 -2.09"}}, {"site_under_the_outermost_atoms_Å": 2.1, "the_guest_lies": "in the site", "formation_energy_eV": {"rev-vdW-DF2": 1.19, "RPBE": 1.19, "BEEF-vdW": 1.28, "r²SCAN+rVV10": 1.22, "range": "0.09 eV, 7% of their mean size", "signs": "agree"}, "energy_over_that_at_4.1_Å_eV": {"rev-vdW-DF2": -1.01, "RPBE": -0.88, "BEEF-vdW": -0.88, "r²SCAN+rVV10": -1.0, "range": "0.13 eV, 14% of their mean size", "signs": "agree"}, "in_rev-vdW-DF2": {"move_off_the_site_Å": 0.48, "height_over_the_clean_face's_outermost_atoms_Å": -1.66, "nearest_neighbours_Å": {"Co": [2.35, 2.35, 2.8, 2.8], "Al": [2.57, 2.57, 2.57, 2.58, 2.61, 2.61, 2.82, 2.82]}, "bader_charge_e": -0.81, "largest_move_of_a_film_atom_Å": 0.45, "it_and_its_neighbours_Å": "Si 0.00 0.00 -1.66; Co 1.75 0.62 -0.22; Co -1.76 -0.62 -0.22; Al -1.46 -2.06 -2.13; Al 1.46 2.06 -2.13; Al 2.44 -0.67 -2.13; Al -2.44 0.68 -2.13; Al 0.52 -1.46 0.43; Al -0.52 1.47 0.43; Co 0.92 -2.60 -2.10; Co -0.92 2.61 -2.10; Al 0.47 -1.32 -4.11; Al -0.47 1.32 -4.11"}}, {"site_under_the_outermost_atoms_Å": 4.1, "the_guest_lies": "in the site", "formation_energy_eV": {"rev-vdW-DF2": 2.2, "RPBE": 2.07, "BEEF-vdW": 2.15, "r²SCAN+rVV10": 2.23, "range": "0.16 eV, 7% of their mean size", "signs": "agree"}, "in_rev-vdW-DF2": {"move_off_the_site_Å": 0.12, "height_over_the_clean_face's_outermost_atoms_Å": -4.02, "nearest_neighbours_Å": {"Al": [2.53, 2.54, 2.54, 2.54, 2.55, 2.55, 2.6, 2.6], "Co": [2.69, 2.69, 2.78, 2.78, 2.89, 2.89]}, "bader_charge_e": -1.4, "largest_move_of_a_film_atom_Å": 0.17, "it_and_its_neighbours_Å": "Si 0.00 0.00 -4.02; Al -1.46 -2.07 -4.11; Al 1.46 2.07 -4.11; Al 0.50 -1.41 -1.97; Al -0.50 1.41 -1.97; Al -2.45 0.69 -4.11; Al 2.45 -0.69 -4.11; Al -0.48 1.36 -6.18; Al 0.48 -1.36 -6.18; Co -1.84 -0.65 -2.17; Co 1.84 0.65 -2.17; Co -0.93 2.62 -4.11; Co 0.93 -2.62 -4.11; Co -1.88 -0.67 -6.11; Co 1.88 0.67 -6.11"}}], "doubts": ["Some of these results are doubtful; see the notes after them."], "notes_on_the_results": {"doubts": ["The state at 2.1 Å isn't the lowest that was found. A structure with one of the film's atoms moved by over 1.5 Å lies 0.70 eV lower, in rev-vdW-DF2 on the structures' mesh, and such structures weren't sought for themselves."]}, "run_times": ["rev-vdW-DF2 single points on a crystal at several volumes in VASP, 3 runs (2 atoms): 338 to 432 s each on 16 vCPUs (AMD EPYC).", "RPBE single points on a crystal at several volumes in VASP, 3 runs (2 atoms): 23 to 76 s each on 16 vCPUs (AMD EPYC).", "BEEF-vdW single points on a crystal at several volumes in VASP, 3 runs (2 atoms): 388 to 399 s each on 16 vCPUs (AMD EPYC).", "r²SCAN+rVV10 single points on a crystal at several volumes in VASP, 3 runs (2 atoms): 83 to 367 s each on 16 vCPUs (AMD EPYC).", "a search with the learned potential PET-MAD, 4 runs (72 atoms): 36 to 66 s each on 16 vCPUs (AMD EPYC, Intel Xeon).", "rev-vdW-DF2 relaxation of a slab in VASP, with the learned potential PET-MAD choosing the steps, 6 runs (72 atoms): 583 to 821 s each on 16 vCPUs (AMD EPYC, Intel Xeon).", "rev-vdW-DF2 single point on a slab in VASP, with Bader's charges by critic2, 4 runs (72 atoms): 469 to 681 s each on 16 vCPUs (AMD EPYC, Intel Xeon).", "RPBE, BEEF-vdW and r²SCAN+rVV10 single points on a slab in VASP, 4 runs (72 atoms): 2,150 to 3,799 s each on 16 vCPUs (AMD EPYC).", "rev-vdW-DF2 test for spin in VASP, 4 runs (72 atoms): 2,189 to 8,316 s each on 16 vCPUs (AMD EPYC, Intel Xeon)."]}